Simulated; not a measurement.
{"film": "amorphous In₂O₃ (in cells of 150 atoms)", "defect": "an oxygen vacancy", "series": "Oxygen vacancies in amorphous In₂O₃ (in cells of 150 atoms), from site to site", "method": "Plane-wave PAW DFT in our DFT code, at the one k-point (¼, ¼, ¼) and at the film's own fixed lattice. r²SCAN found the structures, with the middle of a smooth cutoff at 330 eV in the searches and then at 540 eV. HSE06, DD-PBE0 and HISS are single points at those structures, at 510 eV. DD-PBE0 has 1/ε∞ = 0.238 of exact exchange, by the film's calculated ε∞, and HISS is a double range-separated hybrid. An even number of electrons was relaxed without spin, and then tested for a lower magnetic state in r²SCAN, but in the hybrids only at saddles with a narrow gap. \"HSE06, relaxed\" is no single point, but has each structure converged again in HSE06. At each charge DFT relaxed starting structures about the site, and for a full shell that stayed there a learned potential proposed more. The lowest form at the site was taken, which needn't be the lowest in the cell. Where hops were searched, it then settled, step by step, into any lower minimum that it reaches with its electrons kept, either over less than 0.2 eV or, if that minimum is no hop away, by a way no higher than its lowest hop. Values are for the settled form unless they say otherwise. A vacancy lies at that O site of the perfect film which is left over when all O are matched to those by the least movement, so it can move while trapped electrons stay on some of the same metals. An ionised one often settles at another site, and its main level then includes that move. Annealing, which wasn't done, would let an ionised one find lower sites and the glass close up further about it, and so raise its levels. Where no other start held two electrons, some moved metals or an O by 1 to 3 Å to make room for them, and how fast such a form arises is unknown. A formation energy has the Fermi level at the conduction edge, counts O from ½O₂ and H from ½H₂ at rest, and has Kumagai and Oba's correction for a charge's images. A level (q/q′) is the Fermi level at which those charges tie. Levels are counted from the same method's conduction edge in the perfect cell, with its atoms at rest, so a negative one is in the gap and a positive one in the band. That edge is at Γ, from a 2×2×2 mesh. Electrons that spread over more than a quarter of the atoms are the band's, and give no value. Atoms' shares and charges, lengths and harmonic wavenumbers are r²SCAN's. A free energy adds the ideal gas and three modes for each atom that comes or goes, and no other change in the film's vibrations or edges. To see whether the glass itself had relaxed, each full shell's form was undone, with any missing O put back in the best of up to 25 holes. A form one hop away wasn't, and may include such a gain. It's the end of one of the lowest few hops, and others may end lower. A metal counts as bonded to O and to H within 2.65 and 2.45 Å for In. A bond to O is broken or made if it passes that by 0.15 Å on both sides. Coordinates are in Å from the O, the vacant site, the H or the middle of two H.", "film's_making": "The film is modelled by 6 cubic and periodic cells of 150 atoms, with no surface and no hydrogen of their own. They're fully oxidised (In at +3), so no cation dopes them, and they have no carriers. A learned potential cooled each from a melt, at 30 K/ps from 1,900 to 700 K, at no pressure. 6 more of this film's cells were dropped for beginning to crystallise. r²SCAN relaxed the cells to zero pressure, though a cube keeps a shear stress, mostly of 1 to 2 GPa, and aged them: it put a vacancy (neutral, and +2) or a proton at each O, or a hydride beside each metal atom, relaxed, undid that and relaxed again, and kept forms that were over 0.04 eV lower with no O–O or metal–metal bond. A wider search can still find lower ones. A sputtered or ALD film isn't made so, and its structure may differ.", "known_errors": "A random sample of defects was repeated, across some tens of amorphous oxides of In or Sn with various other cations. At the same structures, 34 r²SCAN levels differed in VASP by 0.03 eV, and 70 formation energies by 0.05 (root mean squares; 2 and 4% of the gap). From each method's conduction edge, 136 levels lay on average 0.53 eV higher in r²SCAN than in the RPA with G₀W₀'s edge, and 0.38 higher in HSE06 (20 and 14% of G₀W₀'s gap). DD-PBE0's and HISS's differed from the RPA's by 2 and 4% of it (root mean squares), though their gaps are 19 and 23% wider. None of those was a one-electron level, or that of a hydroxyl's own search. The following tests are of the same methods in amorphous In–Ga–Zn oxides, and not in this film. At 34 sites r²SCAN's search was repeated with twice the effort and another seed. Of their 60 forms, 49 kept their energy within 0.05 eV. Seven came out lower, by up to 0.4 eV (about 30% of r²SCAN's gap), and four higher, by up to 0.75. Forms in five compositions were relaxed again in cells eight times as large, in r²SCAN at the lower cutoff and with no new search. Some bare vacancies then gave their electrons to the band, and fell by 0.4 to 1.5 eV (30% of r²SCAN's gap or more), so the small cell can hold forms that a film wouldn't. They were all three neutral ones whose filled level lay within 0.3 eV of the conduction edge, three of 13 from there to 0.7, and seven of nine at +1 within 0.6, but none of 13 deeper forms. With electrons kept at the defect, 39 levels moved by 0.05 eV (root mean square; 4% of that gap), and 81 formation energies by 0.06, but 20 others, in which more than five atoms move over 0.5 Å, by 0.18 (15%). Where the ionised vacancy barely stays at its site, how far it settles depends on the search. ", "lab_check": "Nothing that this method gives for defects in this film has been checked against measurements. Against six measured amorphous oxides with Sn or Mg, HSE06's gaps were on average 31% too narrow, and HISS's and DD-PBE0's 12 and 15% off (root mean squares). What follows is of the same method in oxides of In, Ga and Zn alone. We found no measured thermodynamic level or formation energy of this defect in an amorphous film, so those and their trends with composition are unchecked. In crystalline ZnO, each method makes the vacancy deep, with no stable +1 charge, as is observed. Its filled level's depth there was 32% (1.0 eV) less than its absorption peak's energy in HSE06, which misses our bar of 0.8 eV, and 9 to 11% less in DD-PBE0 and HISS. With no bar set, 53 neutral vacancies' filled levels in amorphous InGaZnO₄ were compared with the mean optical depths of states in two sorts of transistor, which were put down to vacancies only by comparison with DFT. On average HSE06's were 17 and 31% too shallow, DD-PBE0's 36 and 13% too deep, and HISS's within 15%. HSE06's gap of amorphous InGaZnO₄ is 21% under measured ones, and DD-PBE0's and HISS's are 8 to 9% over.", "cell": {"atoms": "In60 O90", "side_Å": 12.61, "film's_density_g/cm³": 7.01}, "site": "cell 2, site 137 (In3), an O that was chosen at random, apart from its cell's others", "that_O_in_the_perfect_film": {"its_metals_(and_how_many_O_each_has)": "In at 2.10 Å (6 O), In at 2.12 Å (5 O), In at 2.18 Å (5 O)", "Bader_charge_e": -1.28, "electron's_potential_energy_over_the_mean_at_O_eV": -0.25, "atoms_within_3.5_Å_xyz": "O 0.00 0.00 0.00; In 0.39 0.84 1.89; In 1.53 -0.11 -1.46; In -2.11 -0.54 0.00; In -0.81 2.48 -0.96; O -1.86 0.05 2.07; O 0.95 1.81 -1.90; O 0.12 2.81 0.95; O -1.59 -2.16 -1.28; O -2.64 1.35 -0.91; O 1.27 -0.83 2.98; O 2.02 -2.15 -1.66"}, "cell's_gap_eV": {"r²SCAN": 0.78, "HSE06": 1.74, "DD-PBE0": 2.32, "HISS": 2.67, "HSE06, relaxed": 1.84}, "calculated_static_permittivity_in_the_correction": 16.6, "charges": [{"charge": "+2", "starting_structures": "20, of which 20 went to another place or bonding", "has_settled_at_another_O_site": {"its_metals_(and_how_many_O_each_has)": "In at 2.11 Å (5 O), In at 2.11 Å (5 O), In at 2.22 Å (6 O)", "Bader_charge_e": -1.28, "electron's_potential_energy_over_the_mean_at_O_eV": 0.11}, "from_the_chosen_site_Å": 4.9, "film's_change": {"furthest_move": "O by 2.79 Å", "move_over_0.5_Å": "7 O", "bonds_broken": "7 In–O", "bonds_made": "8 In–O"}, "atoms_within_3.5_Å_xyz": "O 1.33 -1.00 -0.54; In 1.81 0.97 0.36; In -0.26 -2.02 0.63; O -1.74 -0.65 1.28; O 0.05 2.28 0.34; In -1.51 1.43 1.68; O 1.42 0.89 2.34; In -1.14 2.31 -1.44; O -1.49 0.68 -2.63; O -1.90 -2.57 -0.61; O -2.65 2.01 0.03; In 1.59 -1.23 -2.83", "formation_energy_eV": {"r²SCAN": 1.55, "HSE06": 1.67, "DD-PBE0": 2.18, "HISS": 2.84, "HSE06, relaxed": 1.72}, "of_which_the_images'_correction_in_r²SCAN_eV": 0.31, "a_lower_form_one_hop_away": {"hop": "the vacancy moves", "barrier_in_r²SCAN_eV": 0.43, "formation_energy_eV": {"r²SCAN": 0.9, "HSE06": 0.96, "DD-PBE0": 1.48, "HISS": 1.99, "HSE06, relaxed": 1.0}}}, {"charge": "+1", "starting_structures": "3, of which 3 gave electrons to the conduction band", "no_form": "r²SCAN found none here, and the hybrids weren't tried."}, {"charge": "0", "starting_structures": "34, of which 9 gave electrons to the conduction band", "trapped_electrons": {"of_the_highest_filled_level": "In with 3 O has 19% (and gains 0.62 e), In with 5 O has 15% (and gains 0.47 e)", "closest_of_those_metals": "In–In at 2.94 Å, against 3.66 in the perfect film"}, "film's_change": {"furthest_move": "In by 0.64 Å", "move_over_0.5_Å": "1 In", "bonds_broken": "2 In–O", "bonds_made": "1 In–O"}, "atoms_within_3.5_Å_xyz": "In 1.57 0.03 -0.84; In 0.54 0.79 1.81; In -2.41 -0.53 0.03; O 0.81 1.66 -1.87; O -1.75 -0.02 1.98; O -1.60 -2.00 -1.23; In -0.87 2.57 -1.00; O 0.12 2.81 0.90; O -2.62 1.34 -0.91; O 1.90 -1.96 -1.58; O 1.32 -0.87 3.06; In 0.27 -3.19 -1.32", "trapped_electrons'_Kohn–Sham_level_eV": {"r²SCAN": -0.5, "HSE06": -1.01, "DD-PBE0": -1.57, "HISS": -1.53, "HSE06, relaxed": -1.1}, "formation_energy_eV": {"r²SCAN": 3.51, "HSE06": 3.22, "DD-PBE0": 3.22, "HISS": 3.62, "HSE06, relaxed": 3.18}, "a_lower_form_one_hop_away": {"hop": "the vacancy moves", "barrier_in_r²SCAN_eV": 0.81, "formation_energy_eV": {"r²SCAN": 3.01, "HSE06": 2.89, "DD-PBE0": 2.88, "HISS": 3.46, "HSE06, relaxed": 2.88}}}], "level_(+2/0)_from_the_conduction_edge_eV": {"r²SCAN": 0.98, "HSE06": 0.78, "DD-PBE0": 0.52, "HISS": 0.39, "HSE06, relaxed": 0.73}, "that_level_with_the_lower_forms_one_hop_away_eV": {"r²SCAN": 1.05, "HSE06": 0.96, "DD-PBE0": 0.7, "HISS": 0.73, "HSE06, relaxed": 0.94}, "stable_charge_at_the_conduction_edge,_before_any_hop": {"r²SCAN": "+2", "HSE06": "+2", "DD-PBE0": "+2", "HISS": "+2", "HSE06, relaxed": "+2"}, "those_methods_agree_on_it": true, "repeats": [{"method": "Exact exchange with RPA correlation in our DFT code, on r²SCAN's orbitals, with a screening cutoff of 200 eV and at the same k-point and structures. The program warns of so coarse a mesh, but in one InGaZnO₄ cell a 2×2×2 one moved a level and two barriers by under 0.01 eV (about 1% of a barrier). The gap and the edge are G₀W₀'s, on r²SCAN, with a 2×2×2 mesh and a screening cutoff of 100 eV, and the images' correction is r²SCAN's.", "cell's_gap_eV": 1.84, "level_(+2/0)_from_the_conduction_edge_eV": 0.5}], "notes": ["At charge 0, r²SCAN's search found a way under 0.2 eV high on which it gives electrons to the conduction band."], "note_on_the_runs": "A run of rough relaxations has up to four, with the time of all and the steps of the longest.", "run_times": ["rough r²SCAN relaxations of a search, in our DFT code, 27 runs (149 to 150 atoms): 46 to 1,388 s each on 4 vCPUs (AMD EPYC, Intel Xeon).", "relaxations with a learned potential, and not DFT (149 atoms): 7 s on one shared H100.", "r²SCAN relaxation and single point, in our DFT code, 3 runs (149 to 150 atoms): 295 to 314 s each on 8 vCPUs (Intel Xeon).", "single points in HSE06, DD-PBE0, HISS, with the search for lower states, in our DFT code, 2 runs (149 atoms): 590 to 1,254 s each on 16 vCPUs (AMD EPYC, Intel Xeon).", "HSE06 relaxation and single point, in our DFT code, 2 runs (149 atoms): 443 to 717 s each on 16 vCPUs (AMD EPYC).", "the molecule O₂ in each method, in our DFT code (2 atoms): 202 s on 8 vCPUs (AMD EPYC).", "r²SCAN force constants by finite differences, in our DFT code (150 atoms): 167 s on 8 vCPUs (AMD EPYC).", "single point with r²SCAN, then GW, in our DFT code (150 atoms): 49 s on one H100.", "single point with r²SCAN, then the RPA, in our DFT code, 2 runs (149 atoms): 74 to 78 s each on one H100.", "single points in HSE06, DD-PBE0, HISS, with the search for lower states, in our DFT code (150 atoms): 45 s on one H100.", "HSE06 relaxation and single point, in our DFT code (150 atoms): 25 s on one H100.", "single points in r²SCAN, HSE06, DD-PBE0, HISS, with the search for lower states, in our DFT code (150 atoms): 3,987 s on 32 vCPUs (Intel Xeon).", "single points in HSE06, with the search for lower states, in our DFT code (150 atoms): 543 s on 32 vCPUs (AMD EPYC)."]}